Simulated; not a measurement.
{"formula": "Ir4Pt", "space_group": "I4/m", "property": "orbital make-up of the electronic states", "method": {"name": "r²SCAN, with Löwdin's projections of the states", "program": "our DFT code", "known_error": "In our tests on 61 crystals, our DFT code and VASP agreed within 0.05 eV on a centre and 1 point on a share nine times in ten, but another choice of orbitals often changes a share by 10 to 60% of itself, and typically moves a centre by 0.1 eV, or by 0.3 for an early metal's d and 0.7 for a metal's p."}, "notes": ["Our DFT code projects the states on free atoms' orbitals, made orthogonal by Löwdin's method, and our own script averages over energy, so counts and shares are approximate.", "A shell's centre is the mean energy of the middle 80% of its filled states, over all its element's atoms, and its marks are the means around their 10% and 90% points. Its count includes its share of the bonds, so a formally empty shell has one too.", "Energies are from the Fermi level, and states are counted down to −12 eV. A shell may have gaps between its marks, so its centre is a mean and needn't be a level. Weight in a distant band can pull a mark far out, and the centre too.", "Densities of states are of both spins, and are converged to about 5%, except beside narrow peaks and in dips. Those at the Fermi level are averaged over about 0.1 eV, so beside a steep edge they take in its tail.", "The rest of the states lies in shells that aren't named, such as most elements' outer s, or in no orbital, as between the atoms. Most metals' empty p shells aren't projected on, so their neighbours' counts and shares take in part of that weight.", "These states are calculated without spin–orbit coupling, which would split Ir 5d and Pt 5d."], "structure": {"cell": {"a": 6.109, "c": 3.86}, "sites": [["Ir", "8h", 0.1974, 0.4024, 0], ["Pt", "2a", 0, 0, 0]], "relaxed_in": "r²SCAN", "starting_structure": "a calculated one from the Alexandria database"}, "values": {"filled_shells": {"Ir 5d": {"electrons_per_atom": 7.8, "centre_eV": -3.83, "lower_mark_eV": -6.9, "upper_mark_eV": -0.8}, "Pt 5d": {"electrons_per_atom": 8.8, "centre_eV": -4.43, "lower_mark_eV": -7.1, "upper_mark_eV": -1.3}}, "states_at_the_fermi_level_per_eV_per_atom": 0.99, "mean_states_per_eV_per_atom_in_ranges_from_the_fermi_level": {"−1.5 to 0 eV": 0.9, "−0.3 to 0 eV": 1.02, "0 to 0.3 eV": 0.99, "0 to 1.5 eV": 0.99}, "shares_at_the_fermi_level_percent": {"Ir 5d": 78, "Pt 5d": 17, "the rest": 5}, "states_at_the_fermi_level_per_eV_per_atom_of_its_element": {"Ir 5d": 0.97, "Pt 5d": 0.85}}, "ground_state": {"method": "r²SCAN", "program": "our DFT code", "energy_above_hull_meV_per_atom": 51, "magnetic_order": "none"}, "notes_on_the_results": {"notes": ["Within 1.5 eV of the Fermi level the density of states, per eV and atom and averaged over about 0.1 eV, is highest (1.34) at +0.45 eV. Within 1.5 eV of the Fermi level it is lowest (0.29) at the upper end of that range."]}, "run_times": {"this_property": ["Our DFT code, r²SCAN single point with density of states (5 atoms, 11×11×11 k-mesh, 20×20×20 k-mesh for the density of states): 18 s on 16 vCPUs (AMD EPYC)."]}}